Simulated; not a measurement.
{"formula": "CeAuGe", "space_group": "P6_3mc", "property": "band gap", "method": {"name": "HSE06, without phonons or spin–orbit coupling", "program": "dft", "known_error": "In our tests HSE06 closed several narrow gaps, of up to 0.3 eV, and an optical one of 0.75 eV. A zero can also be false where the real crystal has a lower symmetry."}, "notes": ["The remaining notes are on the crystal's structure and ground state.", "r²SCAN leaves the 4f electron of trivalent Ce at the Fermi level, which can make an insulator a metal. A partly filled 4f shell has several states in r²SCAN, and a calculation can end in one that is up to 0.1 eV per atom above the lowest.", "r²SCAN can give a metal moments that are too large, or that the real one lacks, and can choose the wrong order."], "caution": "The crystal's structure or ground state is in some doubt; see the notes after the results.", "structure": {"cell": {"a": 4.47, "c": 8.046}, "sites": [["Ce", "2a", 0, 0, 0], ["Au", "2b", "1/3", "2/3", 0.2355], ["Ge", "2b", "1/3", "2/3", 0.7744]], "relaxed_in": "r²SCAN", "starting_structure": "a measured one from the Crystallography Open Database"}, "values": {"band_gap_eV": 0.0}, "ground_state": {"method": "r²SCAN", "program": "dft", "energy_above_hull_meV_per_atom": 0, "band_gap_eV": 0.0, "band_gap_with_spin_orbit_eV": 0.0, "magnetic_order": "antiferromagnetic", "kind_of_order_is_decided_in_this_method": false}, "notes_on_the_results": {"notes": ["The valence and conduction bands overlap, by at least 0.28 eV.", "The remaining notes are on the crystal's structure and ground state.", "The magnetic order is undecided, since the states that were compared may fill their orbitals differently.", "Spin–orbit coupling takes the ground state's density of states at the Fermi level from 0.08 to 0.22 per eV per atom."]}, "run_times": {"this_property": ["HSE06 single point with band energies, with its SCF unconverged (12 atoms, 54 k-points, bands at 8 k-points, spin-polarised): 1.9 min on 16 vCPUs (AMD EPYC).", "HSE06 single point with band energies, 2 runs (12 atoms, 54 k-points, bands at 8 k-points, spin-polarised): 11 to 20 min each on 16 vCPUs (AMD EPYC).", "PBEsol+U single point, 2 runs (12 atoms, 8 k-points, spin-polarised): 25 s to 1.7 min each on 4 vCPUs.", "PBEsol+U search for the lowest filling of the orbitals (12 atoms, 8 k-points, spin-polarised, light settings): 1.7 min on 4 vCPUs (AMD EPYC).", "Together these used 9.1 vCPU-hours."]}}